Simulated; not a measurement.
{"formula": "ThCo2Si2", "space_group": "I4/mmm", "property": "magnetic moments under pressure", "method": {"name": "r²SCAN, from cells of slightly less and more volume with the shape and atoms relaxed, at 0 K", "program": "dft", "known_error": "In our tests of r²SCAN on three strongly magnetic metals, the net moment's fall with pressure was within 12% of the measured one in two of them, but three times too small in YFe₂, and in 29 crystals whose d ln m/d ln V was 1 or more, another meta-GGA found no magnetic order in half, and typically differed by a factor of two in the rest."}, "notes": ["The values leave out spin–orbit coupling.", "The remaining notes are on the crystal's structure and ground state.", "r²SCAN can give a metal moments that are too large, or that the real one lacks, and can choose the wrong order."], "caution": "The crystal's structure or ground state is in some doubt; see the notes after the results.", "structure": {"cell": {"a": 4.062, "c": 9.482}, "sites": [["Th", "2a", 0, 0, 0], ["Co", "4d", 0, 0.5, 0.25], ["Si", "4e", 0, 0, 0.364]], "relaxed_in": "r²SCAN", "starting_structure": "a calculated one from the Materials Project"}, "values": {"log_moment_slope_with_log_volume": 1.73, "hydrostatic_bulk_modulus_GPa": 156}, "ground_state": {"method": "r²SCAN", "program": "dft", "energy_above_hull_meV_per_atom": 0, "magnetic_order": "ferromagnetic"}, "notes_on_the_results": {"notes": ["With 2% less and more volume (steps of 0.02 in ln V), and the shape and atoms relaxed, in the same magnetic order, the pressure changes by +3.26 and −2.98 GPa, which is a bulk modulus of 156 GPa. Each 1% of volume changes a by 0.32% and c by 0.36%.", "The integral of the spin density's size, which is 0.40 μB per atom, changes by −3.39% when squeezed and by +3.54% when stretched, so d ln m/d ln V is 1.73. The net moment changes by −0.052 and +0.056 μB per formula unit.", "The remaining notes are on the crystal's structure and ground state.", "Learned potentials relaxed some other structures of this formula and put them higher, and DFT didn't calculate them, so one may still be lower."]}, "run_times": {"this_property": ["r²SCAN relaxation in a fixed cell, 7 runs (5 atoms, 1,152 k-points, spin-polarised): from 9 s (2 steps) to 16 s (3 steps) on 16 vCPUs (AMD EPYC), summing to 84 s."]}}